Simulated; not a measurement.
{"title": "On CaF₂(111), one Ca atom takes 1 NH₃", "sort": "ligand addition", "process": "A model of a step in thermal atomic layer etching. Materials and reagents are varied systematically, so this pair needn't be a known or workable etch.", "surface": "CaF₂(111). The reacting atom is one of the top Ca atoms, chosen for its low coordination. It starts with 7 F as neighbours, of which no F is terminal.", "notation": "Each energy is that of its equation's right side less the left, so it's negative where energy is released. What isn't in square brackets is a gas.", "series": [{"series": "On fluorides and fluorinated surfaces, a metal atom takes 1 NH₃", "what_changes": "the surface", "here": "CaF₂(111)"}, {"series": "On the (111) face of a fluorite difluoride, a metal atom takes 1 NH₃", "what_changes": "the compound", "here": "CaF₂"}, {"series": "On CaF₂(111), one Ca atom takes 1 of a neutral base", "what_changes": "the ligand", "here": "NH₃"}, {"series": "On CaF₂(111), one Ca atom takes one NH₃ after another", "what_changes": "their number", "here": 1}], "method": {"slab": "The slab was cut from the crystal, at r²SCAN+rVV10's lattice, as a stoichiometric and nonpolar one whose ending the learned potential PET-MAD chose. Both its sides were relaxed in r²SCAN+rVV10 before its lowest atoms were held. For this record DFT relaxed all but the 24 held atoms of the slab's 108 (Ca₃₆F₇₂), in a periodic cell of 13.27 by 13.27 Å at 60° (1.52 nm²) that is 27.5 Å high.", "dft": "Plane-wave PAW DFT in our DFT code, with a cutoff of 570 eV (around which the plane waves fade out), the Γ point alone, Gaussian smearing of 0.02 eV and a dipole correction. Each gas is one molecule in a box, at the same cutoff. Structures were converged on r²SCAN+rVV10's own forces, to 0.03 eV/Å unless a doubt says otherwise, by our optimiser, in which a learned potential only chooses the next point. Each energy is then a single point with a search for lower electronic states, magnetic ones included. The values in HSE06-D3(BJ), rev-vdW-DF2, RPBE and ωB97M-V are such single points on r²SCAN+rVV10's structures, and not those methods' own minima or saddles. RPBE has no dispersion term, so can put a state that dispersion binds, as it does a large adsorbed molecule, far too high.", "search": "Each changed surface was searched with the potential PET-MAD-S 1.6, learned from r²SCAN without spin, with D3(BJ) added, in 144 to 480 relaxations from random starts, short hot dynamics, ligands placed anew and hops of anions. Only forms in which every ligand is whole and bonded to the reacting atom, and no other metal atom has moved by over 1.6 Å, were counted. Those counts include a deeper search, from new starts and with more moves of anions, for the surface without its Ca atom and 2 F. The vacancy was also searched without the limit on moves, which gained 0.1 eV at most. Molecules' shapes and spins were searched with the learned potential OrbMol-v2. DFT relaxed the lowest one or few of each, and its own lowest is given. A lower form may exist.", "crystal": "The bulk crystal is CaF₂ in the space group Fm-3m, relaxed in r²SCAN+rVV10, with a 7×7×7 mesh of k-points."}, "known_errors": ["This sort of step hasn't been checked against measurements on surfaces.", "A search with twice the effort and another seed led DFT to a form of one of the changed surfaces over 0.1 eV lower in 11 of 46 repeated cases (by up to 1.33 eV). Those repeats were made without any deeper search. On halides, slabs with 1.5 to 2.1 times the atoms changed 12 cases' energies by 0.076 eV on average (2.1% of their mean size), and by at most 0.22. VASP, on the same structures and where it found the same total moments, changed 26 cases' energies by 0.035 eV on average (1.3% of their mean size), and by at most 0.18. A finer k-mesh changed 24 cases' energies by 0.007 eV on average (0.2% of their mean size), and by at most 0.08.", "With two or more ligands on the atom, one search alone can miss a far lower form. ", "Molecules and crystals passed our check of the changes between like cases, against measured or tabulated enthalpies, which include the vibrations that these energies lack. r²SCAN+rVV10's mean errors, with their shares of the enthalpies' mean size, were 0.17 eV (5%) for 19 sublimations of halides, 0.10 eV (9%) for 13 gaseous dimers and adducts, 0.31 eV (33%) for 9 gas reactions that each exchange two to four F for Cl (half of it from InF₃ alone) and 0.33 eV (35%) for 4 reactions that form gaseous acetylacetonates. In the first two groups its values mostly lie above the enthalpies. On r²SCAN+rVV10's structures the four shares were 4, 8, 50 and 52% in HSE06-D3(BJ); 11, 10, 39 and 46% in rev-vdW-DF2; 43, 42, 41 and 53% in RPBE; 4, 5, 35 and 24% in ωB97M-V.", "Energies are electronic ones, extrapolated to no smearing, with no zero-point, thermal or entropy terms and no spin–orbit coupling. They hold for this slab and coverage, and the slab's size wasn't varied for this case.", "These are differences between minima. No barrier was calculated, nor any decomposition of the ligands, and each gas is the one written molecule, though some would condense or form larger ones."], "values": [{"quantity": "energy to take up the last ligand", "definition": "[the starting surface] + NH₃ → [the surface with 1 NH₃ on its Ca atom]", "eV": {"r²SCAN+rVV10": -0.63, "HSE06-D3(BJ)": -0.63, "rev-vdW-DF2": -0.57, "RPBE": -0.31, "ωB97M-V": -0.61}, "agreement": "The 4 methods with dispersion agree on the sign, and span 0.06 eV, or 10% of r²SCAN+rVV10's value. RPBE, without dispersion, has the same sign as r²SCAN+rVV10."}, {"quantity": "energy for the atom to leave with its ligands", "definition": "[the surface with 1 NH₃ on its Ca atom] → [the surface without its Ca atom and 2 F] + CaF₂(NH₃)", "eV": {"r²SCAN+rVV10": 6.22, "HSE06-D3(BJ)": 6.13, "rev-vdW-DF2": 5.59, "RPBE": 4.29, "ωB97M-V": 6.29}, "agreement": "The 4 methods with dispersion agree on the sign, and span 0.70 eV, or 11% of r²SCAN+rVV10's value. RPBE, without dispersion, has the same sign as r²SCAN+rVV10."}, {"quantity": "energy for the atom to leave as its plain halide", "definition": "[the starting surface] → [the surface without its Ca atom and 2 F] + CaF₂", "eV": {"r²SCAN+rVV10": 6.55, "HSE06-D3(BJ)": 6.46, "rev-vdW-DF2": 5.92, "RPBE": 4.75, "ωB97M-V": 6.66}, "agreement": "The 4 methods with dispersion agree on the sign, and span 0.74 eV, or 11% of r²SCAN+rVV10's value. RPBE, without dispersion, has the same sign as r²SCAN+rVV10."}, {"quantity": "energy of the whole removal from this site", "definition": "[the starting surface] + NH₃ → [the surface without its Ca atom and 2 F] + CaF₂(NH₃)", "eV": {"r²SCAN+rVV10": 5.59, "HSE06-D3(BJ)": 5.5, "rev-vdW-DF2": 5.02, "RPBE": 3.98, "ωB97M-V": 5.69}, "agreement": "The 4 methods with dispersion agree on the sign, and span 0.67 eV, or 12% of r²SCAN+rVV10's value. RPBE, without dispersion, has the same sign as r²SCAN+rVV10."}, {"quantity": "energy of the whole removal from the bulk crystal", "definition": "[one Ca atom's share of the bulk crystal] + NH₃ → CaF₂(NH₃)", "eV": {"r²SCAN+rVV10": 3.65, "HSE06-D3(BJ)": 3.61, "rev-vdW-DF2": 3.23, "RPBE": 2.43, "ωB97M-V": 3.63}, "agreement": "The 4 methods with dispersion agree on the sign, and span 0.42 eV, or 12% of r²SCAN+rVV10's value. RPBE, without dispersion, has the same sign as r²SCAN+rVV10."}], "states": {"about": "All of these are r²SCAN+rVV10's, unless a key names another method. An atom's number is its place in the cell, and a bonded neighbour is any atom within about 1.3 times the sum of the covalent radii. A slab's gap and edges are those of the whole thin slab at its k-points, surface states and underside included, so they aren't the material's own. Where a molecule has no bound empty level, its LUMO is a state of its box. The dipole is the whole cell's, and is positive where its positive end is on top. Numbers differ from state to state. Positions are those of the reacting atom, its ligands and their bonded neighbours, or of the atoms around a vacancy, with the vacuum along +z.", "each": [{"state": "the starting surface", "formula": "Ca₃₆F₇₂", "bonded_neighbours_Å": {"Ca16": "F64 2.33, F96 2.35, F65 2.35, F86 2.35, F84 2.35, F67 2.35, F87 2.35"}, "bonds_that_tie_it_to_the_surface_Å": {"Ca16": [2.33, 2.35, 2.35, 2.35, 2.35, 2.35, 2.35]}, "bader_charges_e": {"Ca16": 1.7}, "gap_eV": {"r²SCAN+rVV10": 7.54, "HSE06-D3(BJ)": 8.63}, "band_edges_from_the_vacuum_eV": {"r²SCAN+rVV10": {"highest_filled": -8.5, "lowest_empty": -0.96}, "HSE06-D3(BJ)": {"highest_filled": -9.56, "lowest_empty": -0.93}}, "dipole_e_Å": 0.03, "positions_Å": "Ca16 9.95 9.58 13.05; F64 9.95 9.58 10.71; F65 7.74 9.58 12.25; F67 11.06 7.66 12.26; F84 11.06 11.49 12.26; F86 8.85 7.66 13.84; F87 12.16 9.58 13.84; F96 8.85 11.49 13.85"}, {"state": "the surface with 1 NH₃ on its Ca atom", "formula": "Ca₃₆NH₃F₇₂", "bonded_neighbours_Å": {"Ca16": "F84 2.36, F65 2.36, F67 2.37, F96 2.42, F86 2.42, F87 2.42, F64 2.44, N109 2.53"}, "bonds_that_tie_it_to_the_surface_Å": {"Ca16": [2.36, 2.36, 2.37, 2.42, 2.42, 2.42, 2.44]}, "ligands'_bonds_to_metal_atoms_Å": ["NH₃: N109–Ca16 2.53"], "rise_from_its_starting_place_Å": 0.12, "bader_charges_e": {"Ca16": 1.69, "N109": -1.11, "sum over the ligands": 0.04}, "gap_eV": {"r²SCAN+rVV10": 6.57, "HSE06-D3(BJ)": 7.35}, "band_edges_from_the_vacuum_eV": {"r²SCAN+rVV10": {"highest_filled": -7.31, "lowest_empty": -0.74}, "HSE06-D3(BJ)": {"highest_filled": -8.17, "lowest_empty": -0.82}}, "dipole_e_Å": 0.37, "positions_Å": "Ca16 9.95 9.58 13.16; F64 9.95 9.58 10.72; F65 7.75 9.58 12.29; F67 11.05 7.67 12.29; F84 11.05 11.48 12.29; F86 8.79 7.57 13.86; F87 12.27 9.58 13.87; F96 8.79 11.58 13.87; N109 9.95 9.57 15.69; H110 9.58 8.70 16.05; H111 9.37 10.33 16.05; H112 10.88 9.70 16.06"}, {"state": "NH₃", "formula": "NH₃", "bader_charges_e": {"N1": -1.05}}, {"state": "the surface without its Ca atom and 2 F", "formula": "Ca₃₅F₇₀", "other_starts_relaxed_by_dft_lie_higher_by_eV": [0.26, 0.45], "bonded_neighbours_Å": {"F64": "Ca30 2.25, Ca35 2.25, Ca14 2.38", "F63": "Ca14 2.24, Ca31 2.25, Ca15 2.25", "F66": "Ca21 2.21, Ca23 2.29, Ca15 2.33", "F83": "Ca32 2.21, Ca33 2.29, Ca31 2.33", "F93": "Ca33 2.21, Ca23 2.21", "Ca23": "F93 2.21, F66 2.29, F84 2.37, F37 2.38, F44 2.39, F48 2.43, F86 2.49", "Ca33": "F93 2.21, F83 2.29, F85 2.37, F72 2.38, F44 2.39, F70 2.43, F92 2.49", "Ca35": "F71 2.22, F64 2.25, F74 2.26, F87 2.30, F78 2.31, F90 2.33"}, "gap_eV": {"r²SCAN+rVV10": 6.36, "HSE06-D3(BJ)": 7.39}, "dipole_e_Å": 0.2, "positions_Å": "Ca23 -0.04 7.70 13.10; Ca33 -0.04 11.45 13.10; Ca35 6.43 11.42 12.96; F63 9.95 9.58 10.56; F64 7.56 9.57 12.35; F66 -2.18 7.48 12.32; F83 -2.18 11.68 12.31; F93 -0.58 9.58 14.14"}, {"state": "CaF₂(NH₃)", "formula": "CaNH₃F₂", "bonded_neighbours_Å": {"Ca1": "F2 2.00, F3 2.03, N4 2.51"}, "bader_charges_e": {"Ca1": 1.64, "F2": -0.84, "F3": -0.84, "N4": -1.16}, "homo_lumo_gap_eV": {"r²SCAN+rVV10": 5.86, "HSE06-D3(BJ)": 6.68}, "positions_Å": "Ca1 8.10 7.80 7.88; F2 7.77 6.94 6.10; F3 9.10 9.32 8.77; N4 7.77 7.33 10.32; H5 8.25 6.58 10.82; H6 6.90 7.47 10.82; H7 8.33 8.17 10.44"}, {"state": "CaF₂", "formula": "CaF₂", "bonded_neighbours_Å": {"Ca1": "F3 1.98, F2 1.98"}, "bader_charges_e": {"Ca1": 1.65, "F3": -0.82}}]}, "run_times": ["r²SCAN+rVV10 relaxation in our DFT code, with the learned potential PET-MAD choosing the steps, 8 runs (105 to 112 atoms): 29 to 72 s each on 16 vCPUs (AMD EPYC).", "r²SCAN+rVV10 single point in our DFT code, with a search for lower electronic states, 8 runs (105 to 112 atoms): 48 to 65 s each on 16 vCPUs (AMD EPYC).", "search for low forms with the learned potential PET-MAD and D3(BJ), 5 runs (105 to 112 atoms): 1,437 to 3,940 s each on 16 vCPUs (AMD EPYC).", "search for low forms with the learned potential PET-MAD and D3(BJ) (108 atoms): 2,636 s on 32 vCPUs (AMD EPYC).", "rev-vdW-DF2 single point in our DFT code, with a search for lower electronic states, 4 runs (105 to 112 atoms): 33 to 56 s each on 16 vCPUs (AMD EPYC).", "RPBE single point in our DFT code, with a search for lower electronic states, 4 runs (105 to 112 atoms): 28 to 34 s each on 16 vCPUs (AMD EPYC).", "HSE06-D3(BJ) single point in our DFT code, with a search for lower electronic states (108 atoms): 13 s on one H100.", "ωB97M-V single point in our DFT code, with a search for lower electronic states, 4 runs (105 to 112 atoms): 31 to 41 s each on one H200.", "HSE06-D3(BJ) single point in our DFT code, with a search for lower electronic states, 3 runs (105 to 112 atoms): 15 to 19 s each on one H200.", "search for a molecule's low forms with the learned potential OrbMol-v2, 3 runs (3 to 7 atoms): 8 to 19 s each on 8 vCPUs (AMD EPYC).", "r²SCAN+rVV10 relaxation of a molecule in our DFT code, with the learned potential OrbMol-v2 choosing the steps, 3 runs (3 to 7 atoms): 15 to 26 s each on 16 vCPUs (AMD EPYC).", "r²SCAN+rVV10 single point of a molecule in our DFT code, with a search for lower electronic states, 3 runs (3 to 7 atoms): 32 to 36 s each on 8 vCPUs (AMD EPYC).", "rev-vdW-DF2 single point of a molecule in our DFT code, with a search for lower electronic states, 3 runs (3 to 7 atoms): 20 to 23 s each on 8 vCPUs (AMD EPYC).", "RPBE single point of a molecule in our DFT code, with a search for lower electronic states, 3 runs (3 to 7 atoms): 10 to 16 s each on 8 vCPUs (AMD EPYC).", "HSE06-D3(BJ) single point of a molecule in our DFT code, with a search for lower electronic states, 2 runs (3 to 4 atoms): 23 to 27 s each on 8 vCPUs (AMD EPYC).", "ωB97M-V single point of a molecule in our DFT code, with a search for lower electronic states, 2 runs (3 to 4 atoms): 57 to 68 s each on 8 vCPUs (AMD EPYC).", "HSE06-D3(BJ) single point of a molecule in our DFT code, with a search for lower electronic states (7 atoms): 12 s on one H200.", "ωB97M-V single point of a molecule in our DFT code, with a search for lower electronic states (7 atoms): 15 s on one H200.", "r²SCAN+rVV10 single point of the bulk crystal in our DFT code, with a search for lower electronic states (3 atoms): 4 s on 16 vCPUs (AMD EPYC).", "rev-vdW-DF2 single point of the bulk crystal in our DFT code, with a search for lower electronic states (3 atoms): 3 s on 16 vCPUs (AMD EPYC).", "RPBE single point of the bulk crystal in our DFT code, with a search for lower electronic states (3 atoms): 4 s on 16 vCPUs (AMD EPYC).", "HSE06-D3(BJ) single point of the bulk crystal in our DFT code, with a search for lower electronic states (3 atoms): 34 s on 16 vCPUs (AMD EPYC).", "ωB97M-V single point of the bulk crystal in our DFT code, with a search for lower electronic states (3 atoms): 17 s on one H200."]}